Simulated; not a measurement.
{"formula": "Sc3Co7Ga2", "space_group": "R-3m", "property": "electric field gradients and quadrupole couplings", "method": {"name": "r²SCAN", "program": "dft", "known_error": "In our tests on 74 crystals, none a known magnet or with a U, 83 quadrupole couplings lay typically 10% from the measured ones, but small ones can be far off, and in four salts with nearly degenerate d orbitals Fe's Mössbauer splittings were mostly 1.6 to 3 times too large."}, "notes": ["The gradients are for atoms at rest. Vzz is the tensor's principal value of largest size. A coupling is the size of eQVzz/h, for the isotope's tabulated quadrupole moment Q (Stone, IAEA, INDC(NDS)-0833, 2021). A site's number counts its element's sites in the structure's order.", "The gradients are those of the magnetic state, whose order, uneven filling of the orbitals or slight distortion can give a site a gradient or an asymmetry that the structure's symmetry forbids. Where it makes a site's atoms differ, the largest is given. An NQR line leaves out the hyperfine field of that order, which would split it.", "The remaining notes are on the crystal's structure and ground state.", "r²SCAN puts the magnetic metals Cr, Fe and Co too low in energy beside many of their compounds, so one that has been made can seem unstable, most of all where that element is among its competing phases.", "r²SCAN can give a metal moments that are too large, or that the real one lacks, and can choose the wrong order."], "structure": {"cell": {"a": 4.98, "c": 23.127}, "sites": [["Sc", "3a", 0, 0, 0], ["Sc", "6c", 0, 0, 0.1406], ["Co", "3b", 0, 0, 0.5], ["Co", "18h", 0.1655, 0.8345, 0.2481], ["Ga", "6c", 0, 0, 0.333]], "relaxed_in": "r²SCAN", "starting_structure": "a calculated one from the Alexandria database"}, "values": {"sites": {"Sc1": {"Vzz_1e21_V_per_m2": 0.54, "asymmetry": 0.0, "isotope": "45Sc", "quadrupole_coupling_size_MHz": 2.88, "highest_NQR_line_MHz": 0.616}, "Sc2": {"Vzz_1e21_V_per_m2": 0.33, "asymmetry": 0.0, "isotope": "45Sc", "quadrupole_coupling_size_MHz": 1.77, "highest_NQR_line_MHz": 0.38}, "Co1": {"Vzz_1e21_V_per_m2": -2.45, "asymmetry": 0.0, "isotope": "59Co", "quadrupole_coupling_size_MHz": 24.9, "highest_NQR_line_MHz": 5.33}, "Co2": {"Vzz_1e21_V_per_m2": -4.94, "asymmetry": 0.28, "isotope": "59Co", "quadrupole_coupling_size_MHz": 50.1, "highest_NQR_line_MHz": 10.7}, "Ga": {"Vzz_1e21_V_per_m2": -8.26, "asymmetry": 0.0, "Vzz_axis": "along c", "isotope": "69Ga", "quadrupole_coupling_size_MHz": 34.2, "highest_NQR_line_MHz": 17.1}}}, "ground_state": {"method": "r²SCAN", "program": "dft", "energy_above_hull_meV_per_atom": 40, "magnetic_order": "antiferromagnetic"}, "notes_on_the_results": {"notes": ["By Löwdin's projections, Ga's p orbital along the axis of Vzz holds 1.02 electrons, and the two across it 0.85 each on average. These counts move charge from anions to cations, so they compare only between sites with like neighbours, and to about 0.03 electron. In our tests an imbalance of under 0.2 electron followed the gradient poorly.", "At Sc1, Sc2, Co1 and Co2, a coarser mesh of k-points may change the gradient by up to a quarter, or by 0.04 × 10²¹ V/m² where it is small."]}, "run_times": {"this_property": ["r²SCAN single point with electric field gradients, 2 runs (24 atoms, spin-polarised): 51 s (338 k-points) and 62 s (675 k-points) on 16 vCPUs (AMD EPYC).", "r²SCAN single point (24 atoms, 392 k-points, spin-polarised): 71 s on 16 vCPUs (AMD EPYC).", "Together these used 49 vCPU-minutes."]}}